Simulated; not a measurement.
{"formula": "La3BO3N2", "space_group": "Pnma", "property": "point defect", "of": {"defect": "O on N's site", "site": ["N", "4c", 0.2329, 0.25, 0.5319]}, "method": {"name": "HSE06 supercell at one k-point, with the atoms held where r²SCAN left them after a search in PBEsol, and corrected for its size", "program": "VASP 6.6.1, with our DFT code for the band gap and the permittivities, and pydefect 0.10.1 for the correction"}, "notes": ["Only the nearest neighbours are listed, so longer bonds may be left out.", "A shallow level's depth isn't the hybrid's own, since the model takes its mass and permittivity from the study in r²SCAN.", "The remaining notes are on the crystal's structure and ground state.", "The gap in r²SCAN is typically 20 to 30% too narrow, by our tests."], "caution": "Some of these results are doubtful; see the notes after them.", "structure": {"cell": {"a": 12.721, "b": 3.706, "c": 11.029}, "sites": [["La", "4c", 0.1146, 0.25, 0.1101], ["La", "4c", 0.1275, 0.25, 0.7253], ["La", "4c", 0.3844, 0.25, 0.9172], ["B", "4c", 0.2902, 0.25, 0.4181], ["O", "4c", 0.4032, 0.25, 0.4211], ["O", "4c", 0.4464, 0.25, 0.7102], ["O", "4c", 0.4668, 0.25, 0.1102], ["N", "4c", 0.2329, 0.25, 0.5319], ["N", "4c", 0.2384, 0.25, 0.3002]], "relaxed_in": "r²SCAN", "starting_structure": "a calculated one from the Materials Project"}, "values": {"host_band_gap_eV": 2.15, "stable_charges": [1, 0], "transition_levels": [{"charges": "+1/0", "above_valence_band_eV": 2.13, "below_conduction_band_eV": 0.01, "kind": "shallow donor"}]}, "ground_state": {"method": "r²SCAN", "program": "our DFT code", "energy_above_hull_meV_per_atom": 7, "magnetic_order": "none"}, "notes_on_the_results": {"notes": ["Charges from +1 to −1 were calculated, in a supercell of 108 atoms whose images lie 11.0 Å apart. There, at one mean-value k-point, away from Γ, VASP relaxed ten defect structures with PBEsol, and then, with r²SCAN, the best at each charge that the defect held. A relaxation stops, often at its first step in the second functional, once it is predicted to gain under 4 meV more in the first or 8 meV in the second, and that gain is counted. One that runs out of steps may have up to 50 meV left. The size correction (after Kumagai and Oba) uses a static permittivity of 23 to 28 by axis. Of two sites it is on the one that is lowest at a charge of +1, by 0.02 eV in PBEsol. Its other charges were started only there, and on another site its levels may differ.", "VASP then ran HSE06 on two of the defect's structures and on the perfect cell, with the atoms held. Those are the states that were stable in r²SCAN or might become so, and the hybrid hasn't tested any other charge. The valence-band top is the perfect cell's highest level, moved by r²SCAN's step from its k-point to the true top, and the gap of 2.1 eV is HSE06's by our DFT code.", "As the Fermi level rises through the gap, the defect's charge goes from +1 to 0. (+1/0) is shallow: no deeper state of its electron was found, and a hydrogen-like model with a calculated band mass of 0.65 free-electron masses binds it by roughly 0.015 eV. No negative state was found to be stable in the gap.", "Counting from the valence-band top, the study from r²SCAN's energies, in the same gap, has (+1/0) shallow, about 0.015 eV from the conduction-band bottom by a hydrogen-like model.", "At a charge of +1, it has 1 B at 1.43 Å, where N had 1 B at 1.45 Å.", "In HSE06 some of the charge is in a band at a charge of 0, so that state is left out.", "Much of the conduction-band bottom lies on La, whose 4f levels r²SCAN misplaces, so the defect's levels are less sure than usual. At a charge of −1 the extra electrons spread widely from each of the search's usual starting structures that settled in PBEsol, whose conduction band lies too low. So three distorted starting structures were relaxed again at a k-point where that band lies 0.65 eV higher. None gave a settled structure with those electrons localised in the gap. A DX centre isn't ruled out.", "These further numbers aren't settled. A state at a charge of 0 isn't counted, since some of the charge is in a band. If it is counted, then by HSE06's own states, at +1 and 0, (+1/0) lies 0.16 eV inside the conduction band. The energy of so spread an electron depends on the cell. At its one k-point, the perfect crystal's lowest empty level lies 0.34 eV above the conduction-band bottom, and the electron gains up to 0.08 eV by exchange with itself."], "on_the_method": {"known_error": "This sort of defect wasn't checked systematically, but donors' levels deeper than 0.1 eV were 0.3 eV from measured ones on average, and anion vacancies' 0.5 eV."}}, "run_times": {"this_property": ["Our DFT code, r²SCAN single point (36 atoms, 20 k-points): 28 s on 4 vCPUs (AMD EPYC).", "Our DFT code, HSE06 single point (36 atoms, 32 k-points): 4.6 min on 32 vCPUs (AMD EPYC).", "Our DFT code, r²SCAN single point with band energies (36 atoms, 48 k-points, bands at 4 k-points): 15 s on 16 vCPUs (AMD EPYC).", "Our DFT code, r²SCAN DFPT Γ-point phonons, permittivity and Born charges with their ground state (36 atoms, 60 k-points, further k-points of its own for the field's response): 5.7 min on 16 vCPUs (AMD EPYC).", "pydefect, finite-size charge corrections, 10 runs: 1 to 6 s each on 4 vCPUs, summing to 36 s.", "Its runs, timed or not, include those on the perfect crystal, and the semilocal search for the defect's structures."]}}